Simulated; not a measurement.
{"formula": "GdNiSb2", "space_group": "P4/nmm", "property": "surface energy and work function", "of": {"face": "(0 0 1)", "termination": "half a plane of Sb, with Gd at 2.49 Å beneath it as cut"}, "method": {"name": "r²SCAN on a slab", "program": "dft", "known_error": "In our r²SCAN tests on four faces of Fe and Ni, work functions were 0.25 to 1.0 eV too low, and Fe's mean surface energy matched measurement; other magnets' are untested."}, "notes": ["The slab was started in the crystal's magnetic order, and no other was tried at the face.", "The surface stress is rough: in our test on one face of a metal, it went from 0.8 to 1.9 N/m with the mesh and the thickness.", "The moments are sizes, for each element's outermost atoms, however deep those lie. Each is within a sphere whose radius is about 0.4 of its atom's shortest bond, so a change in that bond at the face changes the value by that alone.", "The cut leaves half of one plane on each side, and a face that ends in a whole plane can have very different values.", "The cut breaks 21.2 Gd–Sb (3.30 Å) and 10.6 Sb–Sb (3.07 Å) bonds per nm², for the two new faces together.", "The slab is bare and stoichiometric. A learned potential (PET-OMat, with Tb for Gd) chose its cut and starting positions, from which r²SCAN relaxed it. A reconstruction may have been missed, and no other thickness was tried.", "The values leave out spin–orbit coupling.", "The remaining notes are on the crystal's structure and ground state.", "r²SCAN can choose the wrong magnetic order in a metal."], "values": {"surface_energy_J_per_m2": 0.8, "work_function_eV": 4.73, "tensile_surface_stress_averaged_over_directions_N_per_m": 0.9, "outer_atoms_move_out_from_slab_middle_A": {"Sb": {"least": -0.18, "greatest": 0.15}}, "moment_within_spheres_of_topmost_atoms_μB": {"Gd": 7.08}, "their_moment_within_spheres_in_the_crystal_μB": {"Gd": 7.1}}, "structure": {"origin_choice": 2, "cell": {"a": 4.348, "c": 9.557}, "sites": [["Gd", "2c", 0.25, 0.25, 0.2396], ["Ni", "2a", 0.75, 0.25, 0], ["Sb", "2b", 0.75, 0.25, 0.5], ["Sb", "2c", 0.25, 0.25, 0.8646]], "relaxed_in": "r²SCAN", "starting_structure": "a calculated one from the Open Quantum Materials Database", "slab": {"atoms": 32, "thickness_A": 19.1, "surface_cell": {"a": 4.35, "b": 8.7, "gamma": 90.0}}}, "ground_state": {"method": "r²SCAN", "program": "dft", "energy_above_hull_meV_per_atom": 54, "magnetic_order": "antiferromagnetic"}, "notes_on_the_results": {"notes": ["Another cut of this face gives 0.87 J/m², as the mean of its two sides."]}, "run_times": {"this_property": ["The learned potential PET-OMat, first guess at the structure, which DFT may not use (8 atoms): 8 s on 4 vCPUs (AMD EPYC).", "The learned potential PET-OMat, screening and relaxations of candidate slabs, 3 runs (at most 96 atoms): from 28 s (1 face) to 2.8 min (12 faces) on 16 vCPUs, summing to 3.9 min.", "r²SCAN relaxation in a fixed cell, 4 runs (spin-polarised, cell with vacuum): from 32 s (16 atoms, 81 k-points, 4 steps) to 3.6 min (32 atoms, 45 k-points, 5 steps) on 16 vCPUs (AMD EPYC), summing to 8.9 min.", "r²SCAN single point, 8 runs (spin-polarised): from 19 s (8 atoms, 1,183 k-points) to 2.9 min (32 atoms, 91 k-points, cell with vacuum) on 16 vCPUs (AMD EPYC), summing to 11 min.", "Together these used 6.4 vCPU-hours.", "These runs were for 4 cuts of its faces together."]}}